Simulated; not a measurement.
{"formula": "CuAuF5", "space_group": "C2/c", "property": "band gap", "method": {"name": "HSE06, without phonons or spin–orbit coupling, but for the values that name the coupling", "program": "dft", "known_error": "In our tests on 44 magnetic insulators of 3d metals, HSE06 missed the measured gap, mostly an edge of absorption, by 0.7 eV on average, and was usually too wide."}, "notes": ["Whether the gap is direct is judged in the zone of the magnetic cell, which is twice as large as the crystal's primitive cell and folds its bands.", "Excitations within a partly filled d shell can absorb light far below this gap.", "That is with the moments along c, and is only an estimate, since a magnet's band edges may be other states in the two methods.", "The remaining notes are on the crystal's structure and ground state.", "r²SCAN+rVV10 can choose the wrong magnetic order, or give one to a crystal that really has none."], "caution": "The crystal's structure or ground state is in some doubt; see the notes after the results.", "structure": {"cell": {"a": 6.712, "b": 7.889, "c": 6.887, "beta": 92.76}, "sites": [["Cu", "4a", 0, 0, 0], ["Au", "4e", 0, 0.3803, 0.25], ["F", "4e", 0, 0.9003, 0.25], ["F", "8f", 0.127, 0.1934, 0.3938], ["F", "8f", 0.152, 0.448, 0.8937]], "relaxed_in": "r²SCAN+rVV10", "starting_structure": "a calculated one from the Alexandria database"}, "values": {"band_gap_eV": 3.91, "gap_type": "indirect", "least_direct_gap_eV": 3.98, "band_gap_with_spin_orbit_eV": 3.92, "sizes_of_the_largest_moments_within_atomic_spheres_μB": {"Cu": 0.81}}, "ground_state": {"method": "r²SCAN+rVV10", "program": "dft", "energy_above_hull_meV_per_atom": 59, "band_gap_eV": 1.52, "band_gap_with_spin_orbit_eV": 1.53, "magnetic_order": "antiferromagnetic"}, "notes_on_the_results": {"notes": ["The gap with spin–orbit coupling is HSE06's, plus the 0.01 eV that the coupling adds to the gap in r²SCAN+rVV10 on this structure.", "The remaining notes are on the crystal's structure and ground state.", "Another structure of this formula, a measured one (COD 1510115) in space group P-1, lies 56 meV per atom below the crystal."]}, "run_times": {"this_property": ["HSE06 single point with band energies (28 atoms, 3×3×3 k-mesh, bands at 8 k-points, spin-polarised): 1.8 min on 16 vCPUs (AMD EPYC)."]}}